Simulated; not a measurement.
{"material": "amorphous SiO₂/largely crystalline HfO₂ with an oxide layer of 50% Ho and 50% Lu", "family": "dipole layers between amorphous silica and largely crystalline hafnia", "design": {"dopant": "Lu", "codopant": "Ho", "share": 50}, "added_cations_1e14_per_cm2": {"Ho": 3.63, "Lu": 3.63}, "method": "Learned potentials made this structure. NEP89 quenched the two films, and PET-MAD relaxed them, and then, with every mass set to 25 u, melted the middle of the stack at 5000 K, held it at 3200 K for 4.5 ps, cooled it to 1400 K in 9 ps and then to 100 K, and relaxed it. r²SCAN in our DFT code at 500 eV (PAW, Γ point, dipole correction) then relaxed it for up to 12 steps, towards 0.12 eV/Å. Atoms tagged 0 stayed where the potentials put them, and those tagged 2 moved as one body. The undoped stacks' and crystalline oxides' values were calculated beforehand in our DFT code, with the same PAW files. A threshold shift is the vacuum step of a blank, which is the same stack with a layer of HfO₂, less this stack's. The learned potential is poor for open 4f shells, so it melted Y in place of Ho, and only the DFT relaxation tells the two apart. There Ho is trivalent, with its 4f electrons held in the core, so their levels are left out of the gap.", "check_against_measurements": "This method missed its check: for six elements, differences between mean shifts were 0.32 V off, where 0.25 was allowed and predicting no change gives 0.44. That supports a large change's direction, and not its size. The other quantities are unchecked. No measured shift was compared for Ho. No measured shift was compared for Lu.", "limits": "There is no silicon channel, gate metal or fixed charge, and the layer was put at the interface by hand. The potentials have no explicit long-range electrostatics. PET-MAD's energies favour large dipoles more than r²SCAN's do, so it probably exaggerates differences between layers. The slab's free faces can set its gap. The melt's height is fixed by an assumed volume for each oxide, which the added thickness mostly repeats.", "note": "This is one small glass. Its step scatters from glass to glass by 0.6 to 1.2 V, depending on the layer, so only the mean of many is a prediction. A state's shares are as our DFT code divides it among the atoms, and another division would give other shares.", "caution": "Some of these results are doubtful; see the notes after them.", "zero_of_the_shifts": "The blank only adds HfO₂ to HfO₂, which should shift nothing, yet its vacuum step lies 0.26 ± 0.05 V from that of the stack with no layer, for an unknown cause. So the zero of these shifts is unsure by about that much, and those from the blank were mostly more negative than the measured ones. This layer's mean shift is negative from the blank and positive from the stack with no layer, so the calculation doesn't show which way it moves a threshold.", "threshold_shift_of_all_cells_V": {"mean": -0.219, "standard_error": 0.072, "cells": 128, "mean_from_the_stack_with_no_layer": 0.046}, "r2SCAN": {"vacuum_step_hafnia_less_silica_eV": -1.335, "slab_gap_eV": 4.147, "highest_filled_state_shares": {"O": 0.95, "Si": 0.01, "Hf": 0.02, "Lu": 0.02, "Ho": 0.01}, "lowest_empty_state_shares": {"O": 0.39, "Si": 0.0, "Hf": 0.6, "Lu": 0.0, "Ho": 0.0}, "threshold_shift_V": -0.185, "largest_force_left_eV_per_angstrom": 0.098, "dopants": {"Ho": {"effective_coordination_number": 5.3, "oxygen_bond_angstrom": 2.255, "share_of_its_oxygens_on_Si": 0.44, "share_of_its_oxygens_on_Hf": 0.56}, "Lu": {"effective_coordination_number": 5.27, "oxygen_bond_angstrom": 2.202, "share_of_its_oxygens_on_Si": 0.28, "share_of_its_oxygens_on_Hf": 0.61}}, "Si_O_Si_bridges": 43, "oxygens_on_one_Si": 11, "O_O_bonds": 0}, "structure_from_the_learned_potentials": {"cell_angstrom": [10.5, 10.5, 29.0], "elements": "O Si O Si O O O Si O O Si Si O O Si Si O Si O Si O O O O O O Si O O Si Si O Si O O O O O O O O O Si O Si Si Si Si O O O O O O O O Si Si O O O O Si Si O O Si O O O O Si O O Hf O Hf O O O O O O O Hf Hf O Hf O O O O O O O O O O O Hf O Hf O O O Hf Hf O Hf O Hf O O O O Hf O O O O O Hf Hf Hf O Hf O Hf O O O O O Hf Hf O Hf Hf Hf O Hf O Hf O O Lu Ho O O Lu Ho O O O O O O O Lu Ho O O Lu Ho", "tags": "10011010111001110001011000111001110010000001100101111000100010110011111012112111111111122212211122222221211122212221212122211111222121122221112211111111111111111111", "positions_angstrom": [[7.327, 2.992, 11.516], [8.084, 5.656, 6.533], [2.458, 1.23, 7.729], [6.267, 1.579, 16.502], [4.05, 6.203, 9.85], [4.621, 7.228, 5.438], [2.776, 2.922, 9.7], [8.967, 0.831, 7.117], [4.067, 6.752, 12.179], [5.782, 7.906, 10.265], [3.336, 2.3, 11.1], [7.81, 8.662, 6.734], [7.625, 8.585, 8.368], [8.393, 6.951, 10.546], [2.404, 7.062, 12.337], [6.494, 9.068, 9.447], [8.011, 5.58, 8.161], [2.859, 3.557, 5.7], [8.404, 7.239, 6.206], [8.051, 6.925, 12.154], [5.014, 1.647, 7.176], [8.26, 8.515, 12.618], [9.9, 2.179, 10.869], [6.356, 9.006, 6.102], [0.539, 3.223, 7.898], [4.599, 8.04, 7.901], [6.002, 3.507, 10.678], [9.16, 4.547, 10.363], [6.424, 6.66, 12.328], [5.016, 5.669, 5.852], [3.93, 6.607, 8.328], [7.087, 10.018, 10.716], [1.266, 7.376, 9.238], [1.694, 5.912, 13.214], [9.648, 1.973, 6.169], [4.716, 5.544, 7.43], [3.948, 0.826, 11.283], [10.43, 6.488, 8.885], [6.643, 5.344, 5.768], [5.637, 10.237, 8.691], [2.336, 6.854, 8.085], [2.965, 3.714, 7.311], [6.07, 1.26, 8.323], [6.089, 5.08, 10.478], [5.257, 6.486, 10.962], [10.417, 3.417, 6.379], [4.815, 8.59, 6.372], [0.744, 1.562, 11.586], [9.85, 0.458, 8.412], [1.26, 0.654, 10.329], [9.669, 9.741, 10.752], [1.997, 2.536, 12.013], [1.716, 7.25, 10.831], [3.967, 4.629, 5.105], [7.546, 1.38, 7.675], [0.984, 8.976, 8.977], [8.41, 9.864, 11.714], [3.644, 0.997, 6.587], [3.87, 9.921, 6.157], [9.304, 4.615, 6.148], [4.68, 3.175, 11.609], [1.226, 3.705, 5.396], [8.999, 5.895, 9.455], [8.95, 3.359, 11.446], [8.76, 9.914, 6.329], [3.258, 1.998, 5.34], [0.183, 10.222, 9.564], [8.043, 0.508, 12.803], [5.944, 2.41, 9.474], [9.467, 3.397, 12.98], [0.384, 0.762, 12.903], [2.073, 2.758, 8.264], [7.92, 5.233, 16.94], [3.224, 9.119, 22.073], [3.356, 6.792, 19.492], [8.455, 7.65, 20.273], [1.471, 8.004, 22.359], [9.828, 7.438, 18.098], [6.718, 7.718, 18.224], [4.954, 5.479, 19.029], [1.617, 8.731, 16.286], [10.495, 4.725, 18.547], [1.825, 0.463, 19.091], [8.207, 5.126, 19.613], [3.195, 1.87, 19.589], [5.285, 9.344, 18.453], [5.751, 9.63, 13.781], [10.222, 0.091, 23.461], [8.471, 4.189, 23.888], [4.97, 4.188, 23.895], [10.016, 9.995, 19.24], [8.473, 1.383, 23.836], [1.474, 9.443, 23.885], [2.892, 2.913, 17.918], [1.387, 7.444, 20.043], [10.144, 2.188, 17.986], [10.221, 9.119, 22.072], [8.47, 9.441, 23.887], [4.971, 6.632, 23.838], [3.223, 5.339, 23.464], [10.219, 1.342, 21.877], [3.224, 0.088, 23.464], [1.468, 6.633, 23.83], [4.708, 0.487, 19.384], [1.468, 1.384, 23.834], [10.483, 1.371, 19.741], [10.063, 6.254, 19.717], [7.049, 10.171, 19.396], [6.722, 0.089, 23.464], [3.224, 3.869, 22.073], [8.47, 2.753, 22.362], [9.85, 3.537, 15.817], [6.718, 3.87, 22.074], [3.223, 1.342, 21.882], [4.972, 9.44, 23.891], [8.782, 3.802, 18.036], [6.716, 6.593, 21.882], [5.084, 7.849, 20.249], [6.719, 9.12, 22.072], [1.444, 2.675, 20.319], [10.221, 6.591, 21.877], [8.47, 8.004, 22.361], [6.72, 5.338, 23.466], [8.618, 6.953, 16.312], [2.027, 4.441, 15.717], [8.45, 8.967, 18.677], [2.624, 6.093, 17.814], [6.595, 6.381, 19.735], [1.474, 4.191, 23.887], [3.223, 6.592, 21.88], [4.975, 1.383, 23.84], [5.019, 2.777, 20.255], [8.473, 6.63, 23.831], [7.666, 9.61, 14.8], [1.156, 2.947, 16.692], [10.223, 3.867, 22.072], [4.972, 8.002, 22.363], [1.473, 2.753, 22.36], [10.222, 5.339, 23.461], [8.944, 5.988, 13.027], [6.584, 1.59, 19.765], [9.596, 9.929, 14.669], [4.971, 2.752, 22.364], [6.72, 1.344, 21.88], [7.404, 1.186, 15.352], [10.476, 4.993, 14.064], [1.244, 9.886, 14.496], [10.316, 6.572, 15.457], [7.195, 7.597, 14.982], [2.098, 6.692, 15.729], [9.5, 1.714, 14.476], [3.462, 8.534, 18.449], [7.092, 2.229, 17.844], [5.708, 0.051, 16.869], [8.336, 9.078, 16.703], [5.23, 2.722, 16.097], [8.509, 2.374, 20.119], [1.109, 1.401, 15.504], [1.327, 9.017, 18.325], [4.144, 4.55, 16.878], [2.462, 8.336, 13.375], [4.227, 6.36, 15.465], [5.218, 7.498, 14.013], [5.77, 0.724, 12.383]]}, "structure_after_r2SCAN": {"cell_angstrom": [10.5, 10.5, 29.0], "elements": "O Si O Si O O O Si O O Si Si O O Si Si O Si O Si O O O O O O Si O O Si Si O Si O O O O O O O O O Si O Si Si Si Si O O O O O O O O Si Si O O O O Si Si O O Si O O O O Si O O Hf O Hf O O O O O O O Hf Hf O Hf O O O O O O O O O O O Hf O Hf O O O Hf Hf O Hf O Hf O O O O Hf O O O O O Hf Hf Hf O Hf O Hf O O O O O Hf Hf O Hf Hf Hf O Hf O Hf O O Lu Ho O O Lu Ho O O O O O O O Lu Ho O O Lu Ho", "tags": "10011010111001110001011000111001110010000001100101111000100010110011111012112111111111122212211122222221211122212221212122211111222121122221112211111111111111111111", "positions_angstrom": [[7.31, 2.983, 11.486], [8.084, 5.656, 6.533], [2.458, 1.23, 7.729], [6.154, 1.588, 16.302], [4.052, 6.178, 9.837], [4.621, 7.228, 5.438], [2.791, 2.933, 9.687], [8.967, 0.831, 7.117], [4.054, 6.753, 12.138], [5.765, 7.913, 10.243], [3.325, 2.334, 11.107], [7.81, 8.662, 6.734], [7.625, 8.585, 8.368], [8.382, 6.973, 10.516], [2.402, 7.078, 12.29], [6.489, 9.068, 9.435], [8.011, 5.58, 8.161], [2.859, 3.557, 5.7], [8.404, 7.239, 6.206], [8.032, 6.927, 12.121], [5.014, 1.647, 7.176], [8.26, 8.523, 12.572], [9.89, 2.192, 10.783], [6.356, 9.006, 6.102], [0.539, 3.223, 7.898], [4.599, 8.04, 7.901], [5.987, 3.52, 10.658], [9.141, 4.556, 10.338], [6.408, 6.669, 12.283], [5.016, 5.669, 5.852], [3.93, 6.607, 8.328], [7.102, 10.022, 10.678], [1.264, 7.382, 9.222], [1.674, 5.938, 13.158], [9.648, 1.973, 6.169], [4.716, 5.544, 7.43], [3.926, 0.864, 11.328], [10.43, 6.488, 8.885], [6.643, 5.344, 5.768], [5.637, 10.237, 8.691], [2.336, 6.854, 8.085], [2.965, 3.714, 7.311], [6.07, 1.26, 8.323], [6.105, 5.086, 10.439], [5.258, 6.486, 10.935], [10.417, 3.417, 6.379], [4.815, 8.59, 6.372], [0.728, 1.602, 11.534], [9.85, 0.458, 8.412], [1.271, 0.684, 10.295], [9.697, 9.724, 10.731], [1.962, 2.592, 11.979], [1.718, 7.266, 10.802], [3.967, 4.629, 5.105], [7.546, 1.38, 7.675], [0.984, 8.976, 8.977], [8.426, 9.87, 11.662], [3.644, 0.997, 6.587], [3.87, 9.921, 6.157], [9.304, 4.615, 6.148], [4.669, 3.217, 11.596], [1.226, 3.705, 5.396], [8.996, 5.908, 9.443], [8.929, 3.347, 11.386], [8.76, 9.914, 6.329], [3.258, 1.998, 5.34], [0.2, 10.23, 9.55], [8.061, 0.525, 12.73], [5.924, 2.395, 9.48], [9.457, 3.362, 12.91], [0.354, 0.793, 12.835], [2.073, 2.758, 8.264], [7.799, 5.217, 16.723], [3.1, 9.078, 21.86], [3.246, 6.753, 19.281], [8.329, 7.608, 20.072], [1.348, 7.963, 22.146], [9.716, 7.409, 17.915], [6.604, 7.713, 18.023], [4.85, 5.46, 18.778], [1.53, 8.736, 16.132], [10.395, 4.678, 18.355], [1.703, 0.462, 18.849], [8.09, 5.104, 19.378], [3.081, 1.838, 19.395], [5.164, 9.332, 18.267], [5.74, 9.677, 13.664], [10.099, 0.05, 23.248], [8.347, 4.148, 23.674], [4.846, 4.147, 23.682], [9.901, 9.961, 19.085], [8.35, 1.342, 23.623], [1.351, 9.402, 23.672], [2.829, 2.918, 17.74], [1.271, 7.406, 19.851], [10.004, 2.142, 17.788], [10.098, 9.078, 21.859], [8.347, 9.4, 23.674], [4.848, 6.591, 23.625], [3.1, 5.298, 23.25], [10.095, 1.301, 21.664], [3.1, 0.047, 23.251], [1.345, 6.592, 23.617], [4.587, 0.44, 19.249], [1.344, 1.343, 23.621], [10.356, 1.341, 19.536], [9.945, 6.21, 19.511], [6.933, 10.159, 19.187], [6.599, 0.048, 23.251], [3.101, 3.828, 21.86], [8.347, 2.712, 22.148], [9.747, 3.544, 15.707], [6.594, 3.829, 21.861], [3.1, 1.301, 21.668], [4.849, 9.399, 23.678], [8.668, 3.779, 17.801], [6.593, 6.552, 21.669], [4.975, 7.809, 20.043], [6.596, 9.08, 21.858], [1.326, 2.647, 20.107], [10.098, 6.55, 21.664], [8.347, 7.963, 22.148], [6.597, 5.297, 23.252], [8.547, 6.926, 16.145], [1.916, 4.442, 15.555], [8.337, 8.946, 18.507], [2.507, 6.078, 17.619], [6.477, 6.359, 19.516], [1.351, 4.15, 23.674], [3.1, 6.551, 21.667], [4.852, 1.342, 23.627], [4.9, 2.758, 20.043], [8.35, 6.589, 23.618], [7.656, 9.603, 14.656], [1.071, 2.969, 16.59], [10.099, 3.826, 21.859], [4.848, 7.961, 22.149], [1.35, 2.712, 22.147], [10.099, 5.298, 23.247], [8.919, 5.961, 12.965], [6.466, 1.566, 19.564], [9.595, 9.952, 14.598], [4.847, 2.711, 22.151], [6.597, 1.303, 21.667], [7.321, 1.179, 15.192], [10.478, 4.938, 13.989], [1.219, 9.939, 14.4], [10.259, 6.552, 15.333], [7.148, 7.6, 14.824], [2.043, 6.728, 15.528], [9.453, 1.7, 14.4], [3.348, 8.514, 18.268], [6.963, 2.238, 17.649], [5.545, 0.092, 16.705], [8.244, 9.078, 16.549], [5.142, 2.737, 15.855], [8.388, 2.341, 19.928], [1.04, 1.428, 15.403], [1.212, 8.987, 18.156], [4.037, 4.547, 16.676], [2.467, 8.344, 13.337], [4.176, 6.36, 15.341], [5.162, 7.548, 13.93], [5.804, 0.777, 12.317]]}, "notes_on_the_results": {"known_limit": "Where our DFT code holds a lanthanide's 4f shell in the core, it uses pslibrary's PAW files with an added f projector. That projector was set by agreement with VASP, so a repeat in VASP isn't wholly independent. "}, "run_times": ["melt and quench of 2 cells with the learned potential PET-MAD, 64 runs (164 atoms): 3,390 to 8,119 s each on 4 vCPUs (AMD EPYC).", "r²SCAN relaxation in our DFT code, 128 runs (164 atoms): 139 to 1,400 s each on 16 vCPUs (AMD EPYC, Intel Xeon).", "HSE06 single point in our DFT code, 4 runs (164 atoms): 642 to 1,086 s each on 16 vCPUs (AMD EPYC, Intel Xeon)."]}